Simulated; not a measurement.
{"formula": "MnGa2S4", "space_group": "I-4", "property": "piezoelectric response", "method": {"name": "r²SCAN, from the Berry phases and stresses of strained cells, the Born charges and the vibrations at Γ, at 0 K, with those charges from Berry phases, and with the electronic permittivity in HSE06, in its magnetic order and averaged over that order's domains", "program": "dft", "known_error": "In our tests of r²SCAN on three crystals like wurtzite, d₃₃ was 2 to 20% from the measured one, and a soft crystal's coefficients, or those whose electrons' and atoms' parts largely cancel, can be much further off; none of those tests was on a magnet."}, "notes": ["The coefficients are the independent ones of one structural domain, in Voigt's notation, with x along a and y in the plane of a and b. e is for a held strain, and d for a free crystal.", "The remaining notes are on the crystal's structure and ground state.", "r²SCAN can choose the wrong magnetic order, or give one to a crystal that really has none."], "caution": "Some of these results are doubtful; see the notes after them.", "values": {"largest_longitudinal_e_C_per_m2": 0.15, "largest_longitudinal_d_pC_per_N": 2.3, "largest_shear_d_pC_per_N": 7.0, "size_of_hydrostatic_d_pC_per_N": 0.0, "largest_longitudinal_g_mV_m_per_N": 32.1, "largest_thickness_coupling_k2_percent": 0.3, "largest_shear_thickness_coupling_k2_percent": 0.9, "largest_clamped_film_e31f_C_per_m2": 0.2, "largest_harvesting_figure_GPa": 0.5, "e_C_per_m2": {"e14": -0.1, "e15": 0.0, "e31": -0.03, "e36": -0.19}, "d_pC_per_N": {"d14": -2.6, "d15": 0.1, "d31": -1.4, "d36": -6.4}, "elastic_constants_GPa": {"C11": 63.0, "C12": 29.7, "C13": 37.7, "C33": 67.2, "C44": 36.6, "C66": 31.1, "C16": -2.4}}, "structure": {"cell": {"a": 5.457, "c": 10.281}, "sites": [["Mn", "2a", 0, 0, 0], ["Ga", "2b", 0, 0, 0.5], ["Ga", "2c", 0, 0.5, 0.25], ["S", "8g", 0.2394, 0.24, 0.369]], "relaxed_in": "r²SCAN", "starting_structure": "a calculated one from the Materials Project"}, "ground_state": {"method": "r²SCAN", "program": "dft", "energy_above_hull_meV_per_atom": 0, "magnetic_order": "antiferromagnetic"}, "notes_on_the_results": {"notes": ["Perturbation theory here doesn't take r²SCAN with spin, so the electronic permittivity, on which k² and g rest in part, is HSE06's. The field's k-mesh was a little too coarse. So HSE06's response is corrected by half of the change that PBEsol+U shows from that mesh to a converged one, since HSE06's electronic permittivity changed by about that share in our tests. Uncorrected, the mean electronic permittivity is 5.03. In our tests HSE06's electronic permittivity was 5% below the measured one in MnO, and 7 to 25% below PBEsol+U's in four oxides.", "The longitudinal e is largest in size along (x, y, z) = (0.60, 0.56, 0.58), at −0.15 C/m². Of that, +0.66 comes from the electrons with the atoms held, and −0.81 from the atoms' shifts, to which the vibration at 323 cm⁻¹ (63% S and 34% Ga, by kinetic energy) gives −0.47.", "A plate's most nearly longitudinal thickness vibration has a coupling k² of up to 0.3%, with the plate's normal along (x, y, z) = (0.61, 0.56, 0.56). Along it, the static permittivity with the cell held is 8.1, and the stiffness against stretching is 91 GPa. A shear thickness vibration's k² is up to 0.9%, with the normal along (x, y, z) = (0.05, 0.72, 0.69). Its motion is along (x, y, z) = (1.00, −0.03, −0.08), with an e of 0.14 C/m² in size and a stiffness at zero field of 33.3 GPa. The static permittivity along that normal is 8.2.", "In a film that its substrate holds in the plane, the transverse coefficient e₃₁,f, which is the charge on its faces for a stretch in the plane, is up to 0.20 C/m² in size, with the film's normal along c. With that normal, e₃₁,f is −0.20 C/m² for a stretch along (x, y, z) = (0.76, 0.65, 0.00), against +0.20 for one across that. Of the −0.20, +0.57 comes from the electrons with the atoms held, and −0.77 from the atoms' shifts, to which the vibration at 333 cm⁻¹ (82% S and 16% Ga, by kinetic energy) gives −0.47. The harvesting figure e₃₁,f²/ε is up to 0.5 GPa, with the normal along c, where the film's relative permittivity is 8.5.", "In size, the largest longitudinal d is 2.3 pC/N, along (x, y, z) = (0.64, 0.51, 0.58). The largest voltage coefficient g of a plate with electrodes on its faces, which is d over the free crystal's permittivity, both along its normal, is 32.1 mV m/N, along (x, y, z) = (0.64, 0.51, 0.57). The largest shear coefficient of any cut is 7.0 pC/N in size, with the field along c, and the shear in the plane normal to the field. The crystal isn't polar, so an equal pressure on all sides gives no polarisation.", "The electrons' and the atoms' parts largely cancel, so e and the figures that follow from it are rough.", "For comparison, the crystal was relaxed again and calculated wholly in PBEsol, with a U of 3.9 eV on Mn. Its volume there is 1.3% smaller. That gives a largest longitudinal e of 0.18 C/m² and d of 3.0 pC/N. That relaxation, and any run in PBEsol with phonons or Berry phases, count in this record's times, but not in its values.", "The remaining notes are on the crystal's structure and ground state.", "Without a U, the gap in r²SCAN of a compound with moments on an open d shell can be several times too narrow."]}, "run_times": {"this_property": ["r²SCAN finite-difference Γ-point phonons with their ground state (14 atoms, 60 k-points, spin-polarised): 20 min on 16 vCPUs (AMD EPYC).", "r²SCAN single point with Berry-phase polarisation, 56 runs (14 atoms, spin-polarised): from 46 s (60 k-points) to 2.4 min (90 k-points) on 16 vCPUs, summing to 83 min.", "HSE06 single point (14 atoms, 18 k-points, spin-polarised): 30 s on 16 vCPUs (AMD EPYC).", "HSE06 DFPT permittivity and Born charges with their ground state (14 atoms, 18 k-points, spin-polarised): 17 min on 32 vCPUs (AMD EPYC).", "PBEsol+U single point (14 atoms, 32 k-points, spin-polarised): 23 s on 4 vCPUs (AMD EPYC).", "PBEsol+U single point, 2 runs (14 atoms, 140 k-points, spin-polarised): 16 s each on 16 vCPUs (AMD EPYC).", "PBEsol+U single point with band energies, 4 runs (14 atoms, 140 k-points, spin-polarised): from 16 s (bands at 16 k-points) to 34 s (bands at 100 k-points) on 16 vCPUs, summing to 1.7 min.", "PBEsol+U DFPT permittivity and Born charges with their ground state (14 atoms, 18 k-points, spin-polarised): 69 s on 16 vCPUs (AMD EPYC).", "PBEsol+U DFPT permittivity and Born charges with their ground state (14 atoms, 60 k-points, 576-point k-mesh for the field's response in a reduced basis, spin-polarised): 8.1 min on 32 vCPUs (AMD EPYC).", "PBEsol+U relaxation (14 atoms, 32 k-points, spin-polarised, 6 steps): 14 s on 16 vCPUs (AMD EPYC).", "PBEsol+U DFPT Γ-point phonons, permittivity and Born charges with their ground state (14 atoms, 60 k-points, spin-polarised): 30 min on 16 vCPUs (AMD EPYC).", "PBEsol+U single point with Berry-phase polarisation, 13 runs (14 atoms, 60 k-points, spin-polarised): 2.3 to 2.4 min each on 4 vCPUs (AMD EPYC), summing to 30 min.", "Together these used 52 vCPU-hours."]}}